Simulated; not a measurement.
{"formula": "Sc6SbAs2P3", "space_group": "C2/m", "property": "relaxed structure and formation energy", "method": {"name": "r²SCAN", "program": "dft", "known_error": "On compounds other than oxides and halides in our tests, it missed measured formation enthalpies by 0.06 eV per atom and volumes by 1.6% on average. Its competing phases and elements may have used any of our builds. Put on one zero, their energies agreed within 0.13 meV per atom in nine of ten, but about one magnetic run in fifty ended in another state."}, "notes": ["A learned potential took the relaxation's first steps, and DFT finished it. No distortion of lower symmetry was looked for, except any that an order of spins or orbitals brings, so the crystal may be unstable against one.", "The values with spin–orbit coupling rest on a further run, with no atom moved. All the others leave it out.", "The hull is built from a list of measured and predicted phases of these elements, in the same method. Most of those were relaxed by a learned potential and then loosely by DFT, which in a few left the potential's cell as it was.", "In our tests the cohesive energies of 22 transition metals missed by 0.4 eV per atom on average, and a compound carries its elements' errors in proportion.", "The states at the Fermi level are averaged over about 0.1 eV.", "A label such as Sc1 counts that element's sites, in the structure's order.", "Our list of phases has no other structure of this formula, so none was compared."], "values": {"formation_energy_eV_per_atom": -1.536, "energy_above_hull_meV_per_atom": 28, "cohesive_energy_eV_per_atom": 5.09, "band_gap_eV": 0.0, "states_at_fermi_level_per_eV_per_atom": 0.13, "unenhanced_sommerfeld_coefficient_mJ_per_K2_per_mol_of_atoms": 0.31, "density_g_per_cm3": 4.3, "volume_Å3_per_atom": 20.39, "magnetic_order": "none", "formation_energy_with_spin_orbit_eV_per_atom": -1.537, "band_gap_with_spin_orbit_eV": 0.0, "states_at_fermi_level_with_spin_orbit_per_eV_per_atom": 0.13, "dimensions_of_bonding": 3, "is_polar": false, "nearest_neighbours_Å": {"Sc–P": 2.62, "Sc–As": 2.73, "Sc–Sb": 2.85}, "neighbours": {"Sc1": "3 P (2 at 2.70 and 1 at 2.73 Å) and 3 As (1 at 2.73 and 2 at 2.75 Å) [ScP₃As₃ octahedron]", "Sc2": "3 P (1 at 2.62 and 2 at 2.72 Å), 2 As at 2.76 Å, 1 Sb at 2.86 Å and 7 Sc at 3.66 to 3.85 Å", "Sc3": "3 P (2 at 2.62 and 1 at 2.70 Å), 1 As at 2.77 Å, 2 Sb at 2.85 Å and 1 Sc at 3.57 Å [ScP₃As, with angles of 92, 94 and 174°]", "Sb": "6 Sc (4 at 2.85 and 2 at 2.86 Å) [octahedron, angles 85 to 95°]", "As": "6 Sc at 2.73 to 2.77 Å", "P1": "6 Sc (4 at 2.62 and 2 at 2.73 Å)", "P2": "6 Sc (1 at 2.62, 3 at 2.70 and 2 at 2.72 Å)"}, "shortest_distances_of_other_pairs_Å": {"Sb–Sb": 3.85}, "lowest_mixture_of_other_formulas": [{"formula": "ScP", "space_group": "Fm-3m", "share_of_atoms": 0.5, "formation_energy_eV_per_atom": -1.693, "structure_is_from": "the Materials Project"}, {"formula": "ScAs", "space_group": "Fm-3m", "share_of_atoms": 0.333, "formation_energy_eV_per_atom": -1.593, "structure_is_from": "the Materials Project"}, {"formula": "ScSb", "space_group": "Fm-3m", "share_of_atoms": 0.167, "formation_energy_eV_per_atom": -1.121, "structure_is_from": "the Materials Project"}], "energy_above_that_mixture_meV_per_atom": 28}, "structure": {"cell": {"a": 16.862, "b": 3.848, "c": 7.759, "beta": 103.55}, "sites": [["Sc", "4i", 0.1665, 0, 0.5875], ["Sc", "4i", 0.1745, 0, 0.0832], ["Sc", "4i", 0.4986, 0, 0.2694], ["Sb", "2a", 0, 0, 0], ["As", "4i", 0.3329, 0, 0.6658], ["P", "2c", 0, 0, 0.5], ["P", "4i", 0.3342, 0, 0.168]], "relaxed_in": "r²SCAN", "before_relaxation": {"source": "a calculated one from the Alexandria database", "space_group": "C2/m", "cell": {"a": 16.877, "b": 3.843, "c": 7.771, "beta": 103.65}, "sites": [["Sc", "4i", 0.1662, 0, 0.5881], ["Sc", "4i", 0.1751, 0, 0.0826], ["Sc", "4i", 0.4984, 0, 0.2707], ["Sb", "2a", 0, 0, 0], ["As", "4i", 0.3332, 0, 0.6663], ["P", "2c", 0, 0, 0.5], ["P", "4i", 0.3346, 0, 0.168]]}}, "notes_on_the_results": {"notes": ["Through its 3 As and 3 P, Sc1 shares edges with 12 Sc, and corners with 6 Sc (Sc–P/As–Sc 177 to 180°). Through its 2 As and 3 P, Sc2 shares edges with 8 Sc, and corners with 9 Sc (Sc–P/As–Sc 95 to 178°). Through its 1 As and 3 P, Sc3 shares edges with 5 Sc, and corners with 10 Sc (Sc–P/As–Sc 94 to 180°). That count leaves out Sb.", "The formation energy is relative to hcp Sc (ferromagnetic in r²SCAN, unlike the real metal; the moments lower that metal by about 40 meV per Sc atom), rhombohedral Sb, black As (not its usual form) and black P (measured enthalpies usually start from red P or else from white P, which lies higher).", "No lower state came from starting with parallel spins."]}, "run_times": {"relaxation_and_ground_state": ["The learned potential PET-MAD, first guess at the structure, which DFT may not use (12 atoms): 10 s on 4 vCPUs (Intel Xeon).", "r²SCAN single point, 2 runs (12 atoms): 26 s (36 k-points, spin-polarised) and 29 s (135 k-points, light settings) on 4 vCPUs (Intel Xeon).", "r²SCAN single point, 3 runs (12 atoms): from 5 s to 12 s (both of those: 135 k-points, spin-polarised, light settings) on 16 vCPUs, summing to 23 s.", "r²SCAN relaxation (12 atoms, 160 k-points, 4 steps): 7 s on 16 vCPUs (AMD EPYC).", "r²SCAN single point with band energies (12 atoms, 200 k-points, bands at 282 k-points): 8 s on 16 vCPUs (AMD EPYC).", "r²SCAN single point with density of states (12 atoms, 96 k-points, 768-point k-mesh for the density of states): 6 s on 16 vCPUs (AMD EPYC).", "r²SCAN+SOC single point with density of states (12 atoms, 96 k-points, 768-point k-mesh for the density of states): 71 s on 16 vCPUs (Intel Xeon).", "Together these used 35 vCPU-minutes."]}}